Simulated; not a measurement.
{"formula": "HfZr3V8", "space_group": "R3m", "property": "a calculation that gave no result", "of": {"calculation": "magnetocrystalline anisotropy", "settings": {"functional": "r2SCAN", "self-consistent": false}}, "method": {"name": "magnetocrystalline anisotropy, for the crystal as relaxed in r²SCAN", "program": "dft"}, "notes": ["The remaining notes are on the crystal's structure and ground state.", "r²SCAN can give a metal moments that are too large, or that the real one lacks, and can choose the wrong order.", "r²SCAN's large moments on V made several metals' volumes over 5% too large in our tests."], "caution": "The crystal's structure or ground state is in some doubt; see the notes after the results.", "structure": {"cell": {"a": 5.196, "c": 26.161}, "sites": [["Hf", "3a", 0, 0, 0], ["Zr", "3a", 0, 0, 0.1249], ["Zr", "3a", 0, 0, 0.5001], ["Zr", "3a", 0, 0, 0.6255], ["V", "3a", 0, 0, 0.3129], ["V", "3a", 0, 0, 0.8125], ["V", "9b", 0.1663, 0.8337, 0.8966], ["V", "9b", 0.167, 0.833, 0.3953]], "relaxed_in": "r²SCAN", "starting_structure": "a calculated one from the Alexandria database"}, "ground_state": {"method": "r²SCAN", "program": "dft", "energy_above_hull_meV_per_atom": 64, "magnetic_order": "ferrimagnetic", "kind_of_order_is_decided_in_this_method": false}, "notes_on_the_results": {"notes": ["The anisotropy is not settled, since the spins' response to spin–orbit coupling comes out unstable. An unstable response may be the method's fault, or the calculated collinear order may be no minimum.", "The remaining notes are on the crystal's structure and ground state.", "The magnetic order is undecided, since the lowest states are too close to rank with confidence.", "In its magnetic order, a distortion strains the crystal by up to 2.0% and shifts atoms by up to 0.02 Å, which is averaged out in the structure that is given."]}, "run_times": {"this_calculation": ["r²SCAN single point with force-theorem magnetic anisotropy, stopped by an error, 3 runs (12 atoms, 192 k-points, spin-polarised): 2.4 to 5.0 min each on 16 vCPUs (AMD EPYC), summing to 10 min."]}}